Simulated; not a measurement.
{"formula": "YSc2Mg", "space_group": "I4/mmm", "property": "plasma frequency and Fermi velocity", "method": {"name": "r²SCAN", "program": "The DFT code and BoltzTraP2 26.3.1", "known_error": "In our tests on 28 metals, its plasma frequencies missed the measured ones by 13% in the median and were mostly too high, most of all in the magnets Fe and FeSn, at 1.7 and 2.6 times the measured."}, "notes": ["BoltzTraP2 interpolated the bands from 5832 irreducible k-points. The sums over the Fermi surface are at 300 K, without spin–orbit coupling. The plasma frequency is Drude's, unscreened. All electrons are taken to have one mean free path λ, which isn't calculated. Correlations that make electrons heavier are left out.", "These are the figures of the magnetic order that is given, and can change much with that order.", "The remaining notes are on the crystal's structure and ground state.", "r²SCAN can give a metal moments that are too large, or that the real one lacks, and can choose the wrong order."], "structure": {"cell": {"a": 4.933, "c": 17.363}, "sites": [["Y", "4e", 0, 0, 0.127], ["Sc", "4c", 0, 0.5, 0], ["Sc", "4e", 0, 0, 0.376], ["Mg", "4d", 0, 0.5, 0.25]], "relaxed_in": "r²SCAN", "starting_structure": "a calculated one from the Alexandria database"}, "values": {"plasma_frequency_eV": 2.28, "rms_fermi_velocity_1e5_m_per_s": 2.58, "resistivity_times_mean_free_path_1e-16_ohm_m2": 27.4, "lowest_plasma_frequency_eV": 1.17, "highest_plasma_frequency_eV": 2.66, "resistivity_times_mean_free_path_along_best_axis_1e-16_ohm_m2": 21.1, "resistivity_times_mean_free_path_along_worst_axis_1e-16_ohm_m2": 69.1}, "ground_state": {"method": "r²SCAN", "program": "dft", "energy_above_hull_meV_per_atom": 58, "magnetic_order": "antiferromagnetic"}, "notes_on_the_results": {"notes": ["The plasma frequency is 2.66 eV in the ab plane and 1.17 along c, with a root mean square of 2.28. On their own k-mesh, these sums have 0.79 states per eV and atom at the Fermi level.", "The resistivity times λ is 21.1 × 10⁻¹⁶ Ω m² in the ab plane and 69.1 along c, with a harmonic mean of 27.4."]}, "run_times": {"this_property": ["r²SCAN single point with band energies, 25 runs (16 atoms, 196 k-points, spin-polarised): from 18 s (bands at 63 k-points) to 3.4 min (bands at 648 k-points) on 16 vCPUs, summing to 42 min.", "BoltzTraP2, band interpolation and Boltzmann transport, 6 runs (16 atoms): from 4 s (26 bands, 30 irreducible k-points) to 48 s (30 bands, 2,210 irreducible k-points) on 4 vCPUs (Intel Xeon), summing to 80 s.", "BoltzTraP2, band interpolation and Boltzmann transport (16 atoms, 30 bands, 5,832 irreducible k-points): 2.9 min on 32 vCPUs (Intel Xeon).", "Together these used 13 vCPU-hours."]}}